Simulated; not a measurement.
{"formula": "C6H6O3", "space_group": "P-1", "property": "refractive index and optical absorption", "method": {"name": "r²SCAN+rVV10 by independent particles, moved to HSE06's gap, without excitons, local fields, phonons or spin–orbit coupling", "program": "dft", "known_error": "In our tests on three crystals of molecules or rare-gas atoms the refractive index was 6 to 9% too high, partly because their relaxed cells are denser than the measured ones."}, "notes": ["Local fields, which are strong in a molecule or a molecular ion, would lower the index most along its bonds, and can halve the birefringence, though they hardly changed a carbonate's.", "The onsets rest on HSE06's gap, which is too narrow in such crystals, and leave out excitons, which lower a real edge and so take back much of that error, or reverse it. In our two tests, that gap lay 0.3 and 0.4 eV above the measured edge of absorption.", "Coordinates of k are in the reciprocal axes of the conventional cell.", "The remaining notes are on the crystal's structure and ground state.", "In a crystal of molecules, the gap in r²SCAN+rVV10 was typically 35 to 45% narrower than by G₀W₀ in our tests."], "values": {"refractive_index_at_long_wavelengths": 1.78, "electronic_permittivity": 3.18, "refractive_index_at_589_nm": 1.84, "refractive_index_at_589_nm_by_polarisation": {"at 26° from b": 1.5, "nearly perpendicular to the ab plane": 1.82, "at 34° from a": 2.14}, "birefringence_at_long_wavelengths": 0.552, "birefringence_at_589_nm": 0.636, "abbe_number": 18, "onset_of_direct_absorption_at_1_per_μm_eV": 4.07, "onset_above_band_gap_eV": 0.24, "onset_of_direct_absorption_at_10_per_μm_eV": 4.09, "direct_absorption_at_589_nm_per_μm": 0, "efficiency_of_an_ideal_solar_cell_0.5_μm_thick_by_direct_absorption_percent": 0.0}, "structure": {"cell": {"a": 5.402, "b": 6.818, "c": 7.575, "alpha": 104.24, "beta": 100.33, "gamma": 98.37}, "sites": [["C", "2i", 0.072, 0.2839, -0.0005], ["C", "2i", 0.1175, 0.7914, 0.704], ["C", "2i", 0.1218, 0.3258, 0.3323], ["C", "2i", 0.1677, 0.8255, 0.0229], ["C", "2i", 0.2311, 0.3753, 0.1863], ["C", "2i", 0.2497, 0.8547, 0.5661], ["H", "2i", 0.1274, 0.7942, 0.4264], ["H", "2i", 0.2318, 0.3848, 0.4757], ["H", "2i", 0.3025, 0.8937, 0.1557], ["H", "2i", 0.2973, 1.0234, 0.6021], ["H", "2i", 0.325, 0.3999, 0.8788], ["H", "2i", 0.4279, 0.7962, 0.5681], ["O", "2i", 0.1568, 0.3049, 0.8485], ["O", "2i", 0.2618, 0.8636, 0.879], ["O", "2i", 0.4477, 0.4872, 0.2141]], "relaxed_in": "r²SCAN+rVV10", "starting_structure": "a measured one from the Crystallography Open Database"}, "ground_state": {"method": "r²SCAN+rVV10", "program": "dft", "energy_above_hull_meV_per_atom": 260, "magnetic_order": "none"}, "notes_on_the_results": {"notes": ["Every transition is moved up by 0.87 eV, which makes the least direct gap 4.07 eV, as in HSE06. The band gap in HSE06 is 3.83 eV, and without phonons nothing is absorbed between the two.", "The transition across r²SCAN+rVV10's least direct gap, at the zone-boundary point k = (0.5, −0.5, 0), is weak: its Kane energy 2|p|²/m is 0.57 eV, as a mean over polarisations. That is summed over the 2 transitions within about 0.03 eV of the lowest. The first transition at that point whose mean Kane energy is 1 eV or more lies 0.65 eV higher. But absorption is strong just above that gap, so the transition across the least direct gap doesn't describe the edge.", "Some polarisation reaches 1 per μm at 4.07 eV, and at 4.16 eV all of them do, a spread of 0.09 eV. The first polarisation lies at 47° from a and the last at 28° from b, 89° apart.", "Up to 11 eV, the mean ε₂, smoothed by 0.1 eV, has 5 peaks, of which the lowest in energy and the most prominent are 2.9 at 4.2 eV, 2.1 at 4.7 eV, 5.6 at 5.5 eV and 0.90 at 8.1 eV.", "The remaining notes are on the crystal's structure and ground state.", "Its volume ends 9% smaller and its cell's b ends 7% shorter than in the measured structure from which it began. The calculation leaves out thermal and zero-point expansion.", "Another structure of this formula, in space group P2_12_12_1, made of separate C₆H₆O₃ molecules whose atoms are bonded differently, lies 56 meV per atom below the crystal."]}, "run_times": {"this_property": ["HSE06 single point with band energies (30 atoms, 45 k-points, bands at 9 k-points): 47 s on 16 vCPUs (Intel Xeon).", "r²SCAN+rVV10 single point with independent-particle optics (30 atoms, 60 k-points, 116 bands, k·p interpolation between the k-points): 19 s on 16 vCPUs (Intel Xeon).", "r²SCAN+rVV10 single point with independent-particle optics (30 atoms, 60 k-points, 1 k-point for the optics, 41 empty bands): 7 s on 16 vCPUs (AMD EPYC).", "Together these used 19 vCPU-minutes."]}}